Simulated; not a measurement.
{"formula": "Ag3CuS2", "space_group": "P1", "property": "effective masses", "method": {"name": "r²SCAN without spin–orbit coupling or phonons, as the bare bands' conductivity masses, averaged over each edge's carriers at 300 K", "program": "The DFT code and BoltzTraP2 26.3.1"}, "notes": ["A carrier's mass is the harmonic mean over directions.", "The distance to the next band is the least at one k-point, among the states within 0.1 eV of the edge.", "Coordinates of k are in the reciprocal axes of the conventional cell.", "The remaining notes are on the crystal's structure and ground state.", "r²SCAN puts Cu's and Ag's filled d levels too high, so such a compound's gap is typically 0.6 to 1.1 eV too narrow, and can close."], "caution": "Some of these results are doubtful; see the notes after them.", "values": {"electron_mass_mₑ": 0.33, "electron_masses_by_direction_mₑ": {"at 15° from the normal to the bc plane": 0.26, "at 11° from [011]": 0.31, "at 15° from [01−1]": 0.52}, "electron_density_of_states_mass_mₑ": 0.34, "effective_density_of_conduction_states_at_300_K_per_cm3": 5e+18, "conduction_bottom_at": "Γ", "distance_to_the_next_conduction_band_eV": 0.32, "hole_mass_mₑ": 0.64, "hole_masses_by_direction_mₑ": {"at 12° from [1−10]": 0.32, "at 15° from c": 1.2, "at 25° from [110]": 1.6}, "hole_density_of_states_mass_mₑ": 0.79, "effective_density_of_valence_states_at_300_K_per_cm3": 1.8e+19, "valence_top_at": "zone-boundary point k = (0, 0, 0.5)", "distance_to_the_next_valence_band_eV": 0.38}, "structure": {"cell": {"a": 4.632, "b": 4.534, "c": 6.257, "alpha": 82.75, "beta": 88.94, "gamma": 74.17}, "sites": [["Ag", "1a", 0, 0, 0], ["Ag", "1a", 0.2125, 0.4953, 0.3702], ["Ag", "1a", 0.6902, 0.9573, 0.601], ["Cu", "1a", 0.5196, 0.5183, 0.9862], ["S", "1a", 0.2636, 0.753, 0.7049], ["S", "1a", 0.7805, 0.3172, 0.2732]], "relaxed_in": "r²SCAN", "starting_structure": "a calculated one from the Alexandria database"}, "ground_state": {"method": "r²SCAN", "program": "dft", "energy_above_hull_meV_per_atom": 32, "magnetic_order": "none"}, "notes_on_the_results": {"notes": ["The gap of these bands, 0.82 eV, is well under HSE06's with spin–orbit coupling, 1.47, so a light band's mass is probably too light.", "The remaining notes are on the crystal's structure and ground state.", "Another structure of this formula, one from the Materials Project in space group I4_1/a, lies 20 meV per atom below the crystal."], "on_the_method": {"known_error": "These bands' gap is far from HSE06's, which our tests don't cover, and a light band's mass can then be off by a factor of two or more."}}, "run_times": {"this_property": ["r²SCAN single point with band energies, 5 runs (6 atoms, 196 k-points): from 7 s (bands at 287 k-points) to 14 s (bands at 320 k-points) on 16 vCPUs (AMD EPYC), summing to 55 s.", "BoltzTraP2, band interpolation and Boltzmann transport (6 atoms, 4 bands, 730 irreducible k-points): 19 s on 4 vCPUs (AMD EPYC).", "Together these used 16 vCPU-minutes."]}}